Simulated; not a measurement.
{"material": "La(001) on YSi(010) (CrB structure)", "family": "metal films on ceramics with which they would react", "design": {"metal": "La(001)", "substrate": "YSi(010)"}, "interface": "La(001) on YSi(010) (CrB structure)", "metal_structure": "fcc", "model": "A clean film on a clean face, at 0 K. It is strained to a common cell with at least six of its atoms to a layer, and never to a smaller one or a multiple of that, even where the two lattices match, so it usually meets the face at many different sites. The work of adhesion is the work to part them, or twice the metal's surface energy if that is less. The contact angle follows from it by the Young–Dupré equation.", "method": "r²SCAN+rVV10 with PAW at 450 eV, in the DFT code. The learned potential PET-MAD searched for the face's reconstruction and the film's placing, and DFT relaxed the lowest that it found, with the ceramic's lower half held and the film's outer layers rigid. There is no dipole correction. Each material's crystal and surface energy, and an insulator's band edges, were calculated once beforehand, and aren't among this design's timed runs.", "check_against_measurements": {"summary": "This method failed its check. On 45 pairs that would react, changes in the work of adhesion were 1.3 J/m² from those of liquid drops, mostly read at second hand, where 0.45 was allowed and predicting none gives 0.94. Under half of the large changes had the right sign. The drops' works were divided by 0.78, for temperature. A real drop lies on the products of its reaction, while this film lies on the unreacted crystal. The angle was not scored, and the height and any barrier are unchecked.", "properties": {}}, "caution": "Some of these results are doubtful; see the notes after them.", "work_of_adhesion_J_per_m2": 1.66, "work_to_part_J_per_m2": 1.66, "work_to_part_before_sides_relax_J_per_m2": 1.96, "work_to_part_by_PET_MAD_J_per_m2": 1.44, "given_back_as_sides_relax_J_per_m2": {"film": 0.27, "ceramic": 0.03}, "contact_angle_degrees": 12, "metal_surface_energy_J_per_m2": 0.84, "ceramic_surface_energy_mean_of_both_faces_J_per_m2": 1.23, "first_layer_above_highest_ceramic_atom_angstrom": 2.63, "first_layer_to_nearest_ceramic_atom": {"La–Y": {"least_angstrom": 3.37, "mean_angstrom": 3.56, "film_atoms": 11, "film_atoms_near_the_least": 10, "near_means_within_angstrom": 0.35}, "La–Si": {"least_angstrom": 3.21, "mean_angstrom": 3.55, "film_atoms": 11, "film_atoms_near_the_least": 9, "near_means_within_angstrom": 0.35}}, "in_the_top_angstrom_of_a_cell_of_the_bare_face": "1 Y and 1 Si", "area_angstrom2": 147.5, "film_principal_strains": [0.0065, -0.0262], "angle_as_laid_between_film_shortest_in_plane_bond_and_face_shortest_repeat_degrees": 18.5, "k_mesh": [3, 2, 1], "crystals": ["YSi is indexed in Cmcm, with a = 4.275 Å, b = 10.536 Å, c = 3.833 Å, as DFT relaxed it. It started from the Materials Project's entry mp-9972, which PET-MAD relaxed first."], "structure_relaxed_by_PET_MAD": {"cell_angstrom": [[0.0, -11.499, 0.0], [12.825, -3.833, 0.0], [0.0, 0.0, 30.057]], "elements": ["Y", "Y", "Y", "Y", "Y", "Y", "Y", "Y", "Y", "Si", "Si", "Si", "Si", "Si", "Si", "Si", "Si", "Si", "Si", "Si", "Si", "Si", "Si", "Si", "Si", "Si", "Si", "Y", "Y", "Y", "Y", "Y", "Y", "Y", "Y", "Y", "Y", "Y", "Y", "Y", "Y", "Y", "Y", "Y", "Y", "Si", "Si", "Si", "Si", "Si", "Si", "Si", "Si", "Si", "Si", "Si", "Si", "Si", "Si", "Si", "Si", "Si", "Si", "Y", "Y", "Y", "Y", "Y", "Y", "Y", "Y", "Y", "La", "La", "La", "La", "La", "La", "La", "La", "La", "La", "La", "La", "La", "La", "La", "La", "La", "La", "La", "La", "La", "La", "La", "La", "La", "La", "La", "La", "La", "La", "La", "La", "La", "La", "La", "La", "La", "La", "La", "La", "La", "La", "La", "La"], "positions_angstrom": [[8.55, -8.625, 5.5], [4.275, -8.625, 5.5], [8.55, -4.792, 5.5], [4.275, -4.792, 5.5], [12.825, -8.625, 5.5], [8.55, -12.458, 5.5], [4.275, -12.458, 5.5], [12.825, -4.792, 5.5], [12.825, -12.458, 5.5], [6.412, -10.541, 6.094], [2.137, -10.541, 6.094], [6.412, -6.708, 6.094], [2.137, -6.708, 6.094], [10.687, -10.541, 6.094], [6.412, -2.875, 6.094], [2.137, -2.875, 6.094], [10.687, -6.708, 6.094], [10.687, -14.374, 6.094], [6.412, -8.624, 7.699], [2.137, -8.624, 7.699], [6.412, -4.791, 7.699], [2.137, -4.791, 7.699], [10.687, -8.624, 7.699], [6.412, -12.457, 7.699], [2.137, -0.958, 7.699], [10.687, -4.791, 7.699], [10.687, -12.457, 7.699], [8.55, -10.541, 8.384], [4.275, -10.541, 8.384], [8.55, -6.708, 8.384], [4.275, -6.708, 8.384], [0.0, -6.708, 8.384], [8.55, -2.875, 8.384], [4.275, -2.875, 8.384], [0.0, -2.875, 8.384], [0.0, -10.541, 8.384], [6.411, -8.623, 10.694], [2.134, -8.624, 10.734], [6.406, -4.797, 10.697], [2.138, -4.8, 10.712], [10.697, -8.615, 10.691], [6.398, -12.466, 10.692], [2.131, -0.948, 10.717], [10.69, -4.783, 10.7], [10.684, -12.46, 10.697], [8.547, -10.54, 11.361], [4.266, -10.543, 11.408], [8.552, -6.702, 11.379], [4.279, -6.717, 11.418], [-0.001, -6.705, 11.409], [8.54, -2.876, 11.384], [4.268, -2.882, 11.403], [0.001, -2.861, 11.404], [-0.01, -10.529, 11.427], [8.554, -8.617, 12.935], [4.289, -8.634, 12.988], [8.544, -4.79, 12.944], [4.278, -4.806, 12.972], [12.826, -8.607, 12.966], [8.536, -12.463, 12.938], [4.264, -12.47, 12.974], [12.815, -4.774, 12.984], [12.799, -12.446, 12.994], [6.439, -10.556, 13.611], [2.144, -10.517, 13.76], [6.452, -6.728, 13.699], [2.126, -6.718, 13.735], [10.65, -10.518, 13.617], [6.412, -2.883, 13.691], [2.135, -2.878, 13.684], [10.68, -6.697, 13.688], [10.641, -14.356, 13.709], [12.86, -19.798, 16.199], [12.637, -16.225, 16.181], [12.144, -12.116, 16.235], [8.836, -20.214, 16.164], [17.338, -20.235, 16.175], [17.018, -16.593, 16.215], [15.037, -14.051, 17.442], [14.929, -22.272, 17.331], [8.53, -16.293, 16.197], [21.067, -16.148, 16.166], [17.763, -24.31, 16.241], [12.084, -20.745, 19.12], [10.42, -18.015, 18.774], [10.174, -14.302, 18.718], [8.573, -10.648, 19.029], [16.848, -23.172, 19.589], [15.77, -19.324, 19.039], [13.906, -16.802, 19.159], [12.884, -12.905, 19.513], [19.736, -22.141, 18.733], [19.423, -18.31, 18.78], [17.826, -15.526, 19.122], [13.149, -18.662, 21.942], [11.983, -15.178, 21.942], [10.817, -11.693, 21.942], [9.651, -19.708, 21.942], [17.813, -21.102, 21.942], [16.647, -17.617, 21.942], [15.481, -14.132, 21.942], [14.315, -22.147, 21.942], [8.485, -16.223, 21.942], [20.145, -16.572, 21.942], [18.979, -24.586, 21.942], [11.983, -20.927, 24.557], [10.817, -17.443, 24.557], [9.651, -13.958, 24.557], [8.485, -10.473, 24.557], [16.647, -23.367, 24.557], [15.481, -19.882, 24.557], [14.315, -16.397, 24.557], [13.149, -12.913, 24.557], [20.144, -22.321, 24.557], [18.979, -18.837, 24.557], [17.813, -15.352, 24.557]]}, "structure_relaxed_by_DFT": {"cell_angstrom": [[0.0, -11.499, 0.0], [12.825, -3.833, 0.0], [0.0, 0.0, 30.057]], "elements": ["Y", "Y", "Y", "Y", "Y", "Y", "Y", "Y", "Y", "Si", "Si", "Si", "Si", "Si", "Si", "Si", "Si", "Si", "Si", "Si", "Si", "Si", "Si", "Si", "Si", "Si", "Si", "Y", "Y", "Y", "Y", "Y", "Y", "Y", "Y", "Y", "Y", "Y", "Y", "Y", "Y", "Y", "Y", "Y", "Y", "Si", "Si", "Si", "Si", "Si", "Si", "Si", "Si", "Si", "Si", "Si", "Si", "Si", "Si", "Si", "Si", "Si", "Si", "Y", "Y", "Y", "Y", "Y", "Y", "Y", "Y", "Y", "La", "La", "La", "La", "La", "La", "La", "La", "La", "La", "La", "La", "La", "La", "La", "La", "La", "La", "La", "La", "La", "La", "La", "La", "La", "La", "La", "La", "La", "La", "La", "La", "La", "La", "La", "La", "La", "La", "La", "La", "La", "La", "La", "La"], "positions_angstrom": [[8.55, -8.625, 5.5], [4.275, -8.625, 5.5], [8.55, -4.792, 5.5], [4.275, -4.792, 5.5], [12.825, -8.625, 5.5], [8.55, -12.458, 5.5], [4.275, -12.458, 5.5], [12.825, -4.792, 5.5], [12.825, -12.458, 5.5], [6.412, -10.541, 6.094], [2.137, -10.541, 6.094], [6.412, -6.708, 6.094], [2.137, -6.708, 6.094], [10.687, -10.541, 6.094], [6.412, -2.875, 6.094], [2.137, -2.875, 6.094], [10.687, -6.708, 6.094], [10.687, -14.374, 6.094], [6.412, -8.624, 7.699], [2.137, -8.624, 7.699], [6.412, -4.791, 7.699], [2.137, -4.791, 7.699], [10.687, -8.624, 7.699], [6.412, -12.457, 7.699], [2.137, -0.958, 7.699], [10.687, -4.791, 7.699], [10.687, -12.457, 7.699], [8.55, -10.541, 8.384], [4.275, -10.541, 8.384], [8.55, -6.708, 8.384], [4.275, -6.708, 8.384], [0.0, -6.708, 8.384], [8.55, -2.875, 8.384], [4.275, -2.875, 8.384], [0.0, -2.875, 8.384], [0.0, -10.541, 8.384], [6.414, -8.623, 10.695], [2.137, -8.623, 10.73], [6.41, -4.795, 10.693], [2.143, -4.8, 10.713], [10.697, -8.617, 10.689], [6.402, -12.461, 10.691], [2.132, -0.948, 10.712], [10.69, -4.784, 10.694], [10.685, -12.456, 10.695], [8.548, -10.539, 11.374], [4.276, -10.545, 11.398], [8.56, -6.705, 11.374], [4.287, -6.712, 11.406], [-0.001, -6.702, 11.397], [8.541, -2.872, 11.377], [4.265, -2.879, 11.389], [0.011, -2.867, 11.388], [-0.013, -10.534, 11.406], [8.56, -8.613, 12.957], [4.293, -8.628, 12.986], [8.552, -4.789, 12.941], [4.274, -4.798, 12.969], [12.837, -8.61, 12.963], [8.538, -12.463, 12.96], [4.263, -12.471, 12.967], [12.826, -4.782, 12.97], [12.805, -12.447, 12.987], [6.431, -10.551, 13.612], [2.143, -10.511, 13.698], [6.456, -6.712, 13.667], [2.13, -6.737, 13.709], [10.662, -10.522, 13.602], [6.406, -2.882, 13.662], [2.139, -2.881, 13.72], [10.696, -6.696, 13.66], [10.644, -14.363, 13.674], [12.794, -19.75, 16.192], [12.56, -16.145, 16.164], [12.1, -12.132, 16.195], [8.883, -20.102, 16.179], [17.443, -20.237, 16.167], [17.074, -16.62, 16.198], [14.993, -14.049, 17.099], [14.838, -22.202, 17.142], [8.545, -16.289, 16.164], [21.019, -16.282, 16.18], [17.78, -24.204, 16.2], [12.028, -20.98, 19.342], [10.57, -17.746, 18.896], [10.159, -14.159, 18.751], [8.517, -10.533, 19.332], [16.667, -23.324, 19.56], [15.647, -19.562, 19.094], [14.128, -16.576, 19.268], [13.225, -12.968, 19.589], [19.789, -22.173, 18.796], [19.31, -18.549, 18.901], [17.826, -15.325, 19.32], [13.188, -18.66, 21.811], [12.022, -15.176, 21.811], [10.856, -11.691, 21.811], [9.69, -19.706, 21.811], [17.851, -21.1, 21.811], [16.686, -17.615, 21.811], [15.52, -14.13, 21.811], [14.354, -22.145, 21.811], [8.524, -16.221, 21.811], [20.183, -16.57, 21.811], [19.017, -24.584, 21.811], [12.022, -20.925, 24.426], [10.856, -17.441, 24.426], [9.69, -13.956, 24.426], [8.524, -10.472, 24.426], [16.686, -23.365, 24.426], [15.52, -19.88, 24.426], [14.354, -16.395, 24.426], [13.188, -12.911, 24.426], [20.183, -22.319, 24.426], [19.017, -18.835, 24.426], [17.851, -15.35, 24.426]]}, "notes_on_the_results": {"warnings": ["The first layer's atoms have moved sideways against one another by 1.0 Å in rms, so that layer has turned or rearranged under the rest of the film, and the results are for that structure. In PET-MAD this placing takes 1.44 J/m² to part, against a median of 1.41 for all 16.", "By PET-MAD's energies of known phases, these two would react, by 0.07 eV an atom. This is their contact before any new phase has grown."]}, "run_times": ["search of a film's placings with PET-MAD (116 atoms): 110 s on 16 vCPUs (AMD EPYC).", "r²SCAN+rVV10 relaxation of a slab, 5 runs (44 to 116 atoms): 32 to 1,138 s each on 16 vCPUs (AMD EPYC, Intel Xeon)."]}